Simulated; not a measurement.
{"formula": "CrNiP2", "space_group": "Pmc2_1", "property": "electric field gradients and quadrupole couplings", "method": {"name": "r²SCAN", "program": "our DFT code", "known_error": "In our tests on 74 crystals, none a known magnet or with a U, 83 quadrupole couplings lay typically 10% from the measured ones, but small ones can be far off, and in four salts with nearly degenerate d orbitals Fe's Mössbauer splittings were mostly 1.6 to 3 times too large."}, "notes": ["The gradients are for atoms at rest. Vzz is the tensor's principal value of largest size. A coupling is the size of eQVzz/h, for the isotope's tabulated quadrupole moment Q (Stone, IAEA, INDC(NDS)-0833, 2021). A site's number counts its element's sites in the structure's order.", "The gradient at Ni is less sure than the known error says. In our repeats of gradients over 0.3 × 10²¹ V/m² that passed our other checks, our DFT code's and VASP's sizes differed by over a quarter at 17 of 48 sites of Ni and 12 of 44 of Ir, against 4% of all others.", "The gradients are those of the magnetic state, whose order, uneven filling of the orbitals or slight distortion can give a site a gradient or an asymmetry that the structure's symmetry forbids. Where it makes a site's atoms differ, the largest is given. An NQR line leaves out the hyperfine field of that order, which would split it.", "The remaining notes are on the crystal's structure and ground state.", "r²SCAN puts the magnetic metals Cr, Fe and Co too low in energy beside many of their compounds, so one that has been made can seem unstable, most of all where that element is among its competing phases.", "r²SCAN can give a metal moments that are too large, or that the real one lacks, and can choose the wrong order."], "caution": "Some of these results are doubtful; see the notes after them.", "values": {"sites": {"Cr": {"Vzz_1e21_V_per_m2": 3.89, "asymmetry": 0.9, "Vzz_axis": "along a", "isotope": "53Cr", "quadrupole_coupling_size_MHz": 14.1, "highest_NQR_line_MHz": 7.94}, "Ni": {"Vzz_1e21_V_per_m2": 0.81, "asymmetry": 0.46, "isotope": "61Ni", "quadrupole_coupling_size_MHz": 3.16, "highest_NQR_line_MHz": 1.63}, "P1": {"Vzz_1e21_V_per_m2": -6.03, "asymmetry": 0.03}, "P2": {"Vzz_1e21_V_per_m2": 4.51, "asymmetry": 0.45}}}, "structure": {"cell": {"a": 3.235, "b": 5.792, "c": 5.249}, "sites": [["Cr", "2a", 0, 0.0526, 0], ["Ni", "2b", 0.5, 0.4509, 0.001], ["P", "2a", 0, 0.3227, 0.3146], ["P", "2b", 0.5, 0.1822, 0.6889]], "relaxed_in": "r²SCAN", "starting_structure": "a calculated one, made by putting other elements into a structure from the Materials Project or the Crystallography Open Database and relaxing it with the learned potential PET-OMat"}, "ground_state": {"method": "r²SCAN", "program": "our DFT code", "energy_above_hull_meV_per_atom": 44, "magnetic_order": "antiferromagnetic"}, "notes_on_the_results": {"notes": ["By Löwdin's projections, Cr's d orbitals hold 5.32 electrons, and dxy + dx²−y² − (dxz + dyz)/2 − dz² is +0.10, with z along the axis of Vzz. These counts move charge from anions to cations, so they compare only between sites with like neighbours, and to about 0.03 electron. A positive imbalance makes Vzz more positive, but uneven p orbitals, which aren't counted, often outweigh it.", "At Ni, P1 and P2, a coarser mesh of k-points may change the gradient by up to a quarter, or by 0.04 × 10²¹ V/m² where it is small.", "Where the asymmetry is near 1, Vzz's sign and axis say little."]}, "run_times": {"this_property": ["Our DFT code, r²SCAN single point with electric field gradients, 2 runs (16 atoms, spin-polarised): 41 s (448 k-points) and 76 s (960 k-points) on 16 vCPUs (AMD EPYC).", "Our DFT code, r²SCAN single point (16 atoms, 448 k-points, spin-polarised): 48 s on 16 vCPUs (AMD EPYC).", "Together these used 44 vCPU-minutes."]}}